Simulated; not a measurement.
{"material": "Na(110) on Ta-ended TaN(0001) (ε-TaN structure)", "family": "metal films on conducting carbides and nitrides", "design": {"metal": "Na(110)", "substrate": "epsilon-TaN(0001):Ta"}, "interface": "Na(110) on Ta-ended TaN(0001) (ε-TaN structure)", "metal_structure": "bcc", "model": "A clean film on a clean face, at 0 K. It is strained to a common cell with at least six of its atoms to a layer, and never to a smaller one or a multiple of that, even where the two lattices match, so it usually meets the face at many different sites. The work of adhesion is the work to part them, or twice the metal's surface energy if that is less. The contact angle follows from it by the Young–Dupré equation.", "method": "r²SCAN+rVV10 with PAW at 450 eV, in the DFT code. The learned potential PET-MAD searched for the face's reconstruction and the film's placing, and DFT relaxed the lowest that it found, with the ceramic's lower half held and the film's outer layers rigid. There is no dipole correction. Each material's crystal and surface energy, and an insulator's band edges, were calculated once beforehand, and aren't among this design's timed runs.", "check_against_measurements": {"summary": "The work of adhesion was compared with published wetting, mostly read at second hand (Samsonov 1980, Xiao 1996, Nicholas 1998, Frage 2002, and others). Nearly all is of liquid drops, whose works were divided by 0.78, the median ratio of the liquids' measured tensions to the calculated surface energies. Only six pairs on these crystals were scored, too few for a verdict. Changes between Ag, Cu, Co and Ni on TiN were 0.89 J/m² off, against 1.68 for predicting none. The one change of substrate was 2.7 J/m² off, against a single doubtful angle for Co on ZrN, so the least change is supported only for a change of metal. On TiN and TiC, Ag, Cu, Co and Sn came out 0.5 to 1.2 J/m² too high. Pairs that reacted in the laboratory or were disputed were left out, though some are allowed here, such as Co on TiC. The angle was not scored, and the height is unchecked. Those six are all on the rock salt structure. Two that were found later, Cu on Mo₂C and Ag on Ti₂SnC, were missed by 0.1 and 0.2 J/m². The second was calculated to wet fully, so its value is just twice silver's surface energy. The other structures are unchecked, as are films of Sb, Bi and compounds.", "properties": {"work of adhesion": {"bar": "missed, with an error in a change of 1.30 J/m² where at most 0.45 was allowed, on 4 independent changes where 8 were needed", "least_change_taken_as_resolved": "1.5 J/m²"}}}, "warnings": ["This face's ending names its highest atoms, or an ionic crystal's highest cation, which needn't make up its whole outer plane."], "caution": "Some of these results are doubtful; see the notes after them.", "work_of_adhesion_J_per_m2": 0.53, "work_to_part_J_per_m2": 1.83, "work_to_part_before_sides_relax_J_per_m2": 2.04, "work_to_part_by_PET_MAD_J_per_m2": 1.92, "given_back_as_sides_relax_J_per_m2": {"film": 0.2, "ceramic": 0.0}, "contact_angle_degrees": 0, "metal_surface_energy_J_per_m2": 0.26, "ceramic_surface_energy_mean_of_both_faces_J_per_m2": 3.96, "first_layer_above_highest_ceramic_atom_angstrom": 2.45, "first_layer_to_nearest_ceramic_atom": {"Na–Ta": {"least_angstrom": 3.16, "mean_angstrom": 3.23, "film_atoms": 8, "film_atoms_near_the_least": 8, "near_means_within_angstrom": 0.35}, "Na–N": {"least_angstrom": 3.69, "mean_angstrom": 4.18, "film_atoms": 8, "film_atoms_near_the_least": 4, "near_means_within_angstrom": 0.35}}, "in_the_top_angstrom_of_a_cell_of_the_bare_face": "2 Ta", "area_angstrom2": 93.3, "film_principal_strains": [-0.0087, -0.0612], "angle_as_laid_between_film_shortest_in_plane_bond_and_face_shortest_repeat_degrees": 8.9, "k_mesh": [3, 3, 1], "crystals": ["TaN is indexed in P-62m, with a = 5.189 Å, c = 2.904 Å, as DFT relaxed it. It started from the Crystallography Open Database's entry 2106407, which PET-MAD relaxed first."], "structure_relaxed_by_PET_MAD": {"cell_angstrom": [[0.0, 8.988, 0.0], [-10.378, 0.0, 0.0], [0.0, 0.0, 30.061]], "elements": ["Ta", "Ta", "Ta", "Ta", "N", "N", "N", "N", "N", "N", "N", "N", "N", "N", "N", "N", "Ta", "Ta", "Ta", "Ta", "Ta", "Ta", "Ta", "Ta", "Ta", "Ta", "Ta", "Ta", "N", "N", "N", "N", "N", "N", "N", "N", "N", "N", "N", "N", "Ta", "Ta", "Ta", "Ta", "Ta", "Ta", "Ta", "Ta", "Ta", "Ta", "Ta", "Ta", "N", "N", "N", "N", "N", "N", "N", "N", "N", "N", "N", "N", "Ta", "Ta", "Ta", "Ta", "Ta", "Ta", "Ta", "Ta", "Na", "Na", "Na", "Na", "Na", "Na", "Na", "Na", "Na", "Na", "Na", "Na", "Na", "Na", "Na", "Na", "Na", "Na", "Na", "Na", "Na", "Na", "Na", "Na", "Na", "Na", "Na", "Na", "Na", "Na", "Na", "Na"], "positions_angstrom": [[-5.189, 8.987, 5.5], [-7.784, 4.494, 5.5], [-0.0, 8.987, 5.5], [-2.595, 4.494, 5.5], [-3.256, 8.987, 5.515], [-5.851, 4.494, 5.515], [-8.445, 8.987, 5.515], [-0.662, 4.494, 5.515], [-3.562, 2.819, 5.515], [-6.156, 7.313, 5.515], [-8.75, 2.819, 5.515], [-0.967, 7.313, 5.515], [-6.156, 1.674, 5.515], [-8.75, 6.168, 5.515], [-0.967, 1.674, 5.515], [-3.561, 6.168, 5.515], [-5.189, 2.996, 6.701], [-7.784, 7.49, 6.701], [-0.0, 2.996, 6.701], [-2.595, 7.49, 6.701], [-2.595, 1.498, 6.701], [-5.189, 5.992, 6.701], [-7.784, 1.498, 6.701], [-0.0, 5.992, 6.701], [-5.189, 0.0, 8.281], [-7.784, 4.494, 8.281], [0.0, 0.0, 8.281], [-2.594, 4.494, 8.281], [-3.151, 0.0, 8.281], [-5.746, 4.494, 8.281], [-8.34, 0.0, 8.281], [-0.557, 4.494, 8.281], [-3.613, 2.729, 8.281], [-6.208, 7.223, 8.281], [-8.802, 2.729, 8.281], [-1.019, 7.223, 8.281], [-6.208, 1.765, 8.281], [-8.802, 6.259, 8.281], [-1.019, 1.765, 8.281], [-3.613, 6.259, 8.281], [-5.193, 2.993, 9.723], [-7.785, 7.49, 9.714], [-0.001, 2.996, 9.708], [-2.596, 7.485, 9.717], [-2.597, 1.497, 9.709], [-5.19, 5.989, 9.716], [-7.784, 1.498, 9.722], [-0.001, 5.993, 9.719], [-5.185, 8.986, 11.252], [-7.793, 4.494, 11.253], [-0.002, 8.991, 11.253], [-2.596, 4.484, 11.256], [-3.156, 8.983, 11.173], [-5.766, 4.49, 11.19], [-8.351, 8.988, 11.187], [-0.564, 4.504, 11.186], [-3.617, 2.729, 11.185], [-6.204, 7.231, 11.177], [-8.802, 2.731, 11.185], [-1.017, 7.234, 11.185], [-6.206, 1.752, 11.199], [-8.802, 6.254, 11.186], [-1.021, 1.762, 11.172], [-3.613, 6.239, 11.194], [-5.199, 2.993, 12.606], [-7.782, 7.482, 12.581], [-10.389, 3.004, 12.55], [-2.594, 7.474, 12.587], [-2.602, 1.481, 12.56], [-5.209, 5.985, 12.583], [-7.779, 1.485, 12.604], [-0.011, 6.024, 12.602], [-1.487, 15.862, 15.633], [-2.462, 12.958, 14.606], [-4.839, 8.857, 14.534], [-5.12, 14.608, 15.69], [-6.411, 11.205, 15.674], [-8.059, 7.759, 15.684], [-8.236, 13.49, 14.55], [-0.075, 9.519, 14.56], [0.24, 7.672, 18.739], [-0.991, 13.241, 18.424], [-2.4, 9.902, 17.877], [-3.54, 15.548, 18.717], [-4.806, 12.192, 18.662], [-6.151, 8.714, 18.606], [-7.567, 14.29, 18.534], [-8.844, 10.908, 18.366], [-1.644, 15.994, 21.584], [-2.942, 12.624, 21.584], [-4.239, 9.254, 21.584], [-5.536, 14.871, 21.584], [-6.833, 11.5, 21.584], [-8.131, 8.13, 21.584], [-9.428, 13.747, 21.584], [-0.347, 10.377, 21.584], [0.302, 7.568, 24.561], [-0.996, 13.186, 24.561], [-2.293, 9.815, 24.561], [-3.59, 15.432, 24.561], [-4.888, 12.062, 24.561], [-6.185, 8.692, 24.561], [-7.482, 14.309, 24.561], [-8.779, 10.939, 24.561]]}, "structure_relaxed_by_DFT": {"cell_angstrom": [[0.0, 8.988, 0.0], [-10.378, 0.0, 0.0], [0.0, 0.0, 30.061]], "elements": ["Ta", "Ta", "Ta", "Ta", "N", "N", "N", "N", "N", "N", "N", "N", "N", "N", "N", "N", "Ta", "Ta", "Ta", "Ta", "Ta", "Ta", "Ta", "Ta", "Ta", "Ta", "Ta", "Ta", "N", "N", "N", "N", "N", "N", "N", "N", "N", "N", "N", "N", "Ta", "Ta", "Ta", "Ta", "Ta", "Ta", "Ta", "Ta", "Ta", "Ta", "Ta", "Ta", "N", "N", "N", "N", "N", "N", "N", "N", "N", "N", "N", "N", "Ta", "Ta", "Ta", "Ta", "Ta", "Ta", "Ta", "Ta", "Na", "Na", "Na", "Na", "Na", "Na", "Na", "Na", "Na", "Na", "Na", "Na", "Na", "Na", "Na", "Na", "Na", "Na", "Na", "Na", "Na", "Na", "Na", "Na", "Na", "Na", "Na", "Na", "Na", "Na", "Na", "Na"], "positions_angstrom": [[-5.189, 8.987, 5.5], [-7.784, 4.494, 5.5], [-0.0, 8.987, 5.5], [-2.595, 4.494, 5.5], [-3.256, 8.987, 5.515], [-5.851, 4.494, 5.515], [-8.445, 8.987, 5.515], [-0.662, 4.494, 5.515], [-3.562, 2.819, 5.515], [-6.156, 7.313, 5.515], [-8.75, 2.819, 5.515], [-0.967, 7.313, 5.515], [-6.156, 1.674, 5.515], [-8.75, 6.168, 5.515], [-0.967, 1.674, 5.515], [-3.561, 6.168, 5.515], [-5.189, 2.996, 6.701], [-7.784, 7.49, 6.701], [-0.0, 2.996, 6.701], [-2.595, 7.49, 6.701], [-2.595, 1.498, 6.701], [-5.189, 5.992, 6.701], [-7.784, 1.498, 6.701], [-0.0, 5.992, 6.701], [-5.189, 0.0, 8.281], [-7.784, 4.494, 8.281], [0.0, 0.0, 8.281], [-2.594, 4.494, 8.281], [-3.151, 0.0, 8.281], [-5.746, 4.494, 8.281], [-8.34, 0.0, 8.281], [-0.557, 4.494, 8.281], [-3.613, 2.729, 8.281], [-6.208, 7.223, 8.281], [-8.802, 2.729, 8.281], [-1.019, 7.223, 8.281], [-6.208, 1.765, 8.281], [-8.802, 6.259, 8.281], [-1.019, 1.765, 8.281], [-3.613, 6.259, 8.281], [-5.19, 2.994, 9.72], [-7.782, 7.491, 9.714], [0.001, 2.996, 9.717], [-2.595, 7.486, 9.722], [-2.594, 1.496, 9.718], [-5.187, 5.988, 9.719], [-7.785, 1.499, 9.72], [-0.001, 5.992, 9.716], [-5.188, 8.986, 11.211], [-7.788, 4.496, 11.218], [0.0, 8.99, 11.216], [-2.597, 4.484, 11.218], [-3.158, 8.979, 11.159], [-5.759, 4.485, 11.164], [-8.349, 8.989, 11.157], [-0.566, 4.499, 11.157], [-3.61, 2.727, 11.162], [-6.2, 7.228, 11.155], [-8.799, 2.736, 11.168], [-1.017, 7.234, 11.162], [-6.204, 1.755, 11.164], [-8.797, 6.255, 11.152], [-1.016, 1.76, 11.16], [-3.607, 6.242, 11.173], [-5.189, 2.984, 12.596], [-7.781, 7.492, 12.573], [-10.386, 3.015, 12.58], [-2.588, 7.483, 12.603], [-2.598, 1.477, 12.588], [-5.2, 5.975, 12.577], [-7.772, 1.494, 12.594], [0.005, 6.01, 12.582], [-1.206, 15.626, 15.602], [-2.565, 13.13, 14.433], [-5.05, 8.817, 14.366], [-5.038, 14.692, 15.76], [-6.347, 11.285, 15.633], [-7.983, 7.776, 15.748], [-8.094, 13.569, 14.453], [0.04, 9.325, 14.4], [0.086, 7.86, 18.676], [-1.054, 13.19, 18.348], [-2.594, 10.066, 16.25], [-3.458, 15.784, 18.633], [-4.677, 12.172, 18.615], [-6.169, 8.824, 18.577], [-7.562, 14.345, 18.52], [-8.86, 10.967, 18.082], [-1.626, 16.012, 21.602], [-2.924, 12.642, 21.602], [-4.221, 9.272, 21.602], [-5.518, 14.889, 21.602], [-6.815, 11.519, 21.602], [-8.113, 8.148, 21.602], [-9.41, 13.766, 21.602], [-0.329, 10.395, 21.602], [0.32, 7.586, 24.578], [-0.978, 13.204, 24.578], [-2.275, 9.833, 24.578], [-3.572, 15.451, 24.578], [-4.869, 12.08, 24.578], [-6.167, 8.71, 24.578], [-7.464, 14.327, 24.578], [-8.761, 10.957, 24.578]]}, "work_of_adhesion_is_capped": "The calculated work to part is larger than the metal's own work of cohesion, so the work of adhesion is the latter. The work to part is the interface's, and a margin of under about 0.1 J/m² doesn't settle which would break first.", "notes_on_the_results": {"known_limit": "The work to part is the strained film's, while the metal's surface energy is the unstrained one. The contact angle, the cap on the work of adhesion and any interface energy therefore mix the two, and may be biased where the strain changes the film's area by over 5%, as it does in this cell. The size of that bias wasn't calculated. ", "warnings": ["The first layer's atoms have moved sideways against one another by 0.7 Å in rms, so that layer has turned or rearranged under the rest of the film, and the results are for that structure. In PET-MAD this placing takes 1.92 J/m² to part, against a median of 1.91 for all 16."]}, "run_times": ["search of a film's placings with PET-MAD (104 atoms): 85 s on 16 vCPUs (AMD EPYC).", "r²SCAN+rVV10 relaxation of a slab, 5 runs (32 to 104 atoms): 25 to 874 s each on 16 vCPUs (AMD EPYC, Intel Xeon)."]}